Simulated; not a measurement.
{"material": "amorphous SiO₂/largely crystalline HfO₂ with an oxide layer of 75% Ga and 25% Ti", "family": "dipole layers between amorphous silica and largely crystalline hafnia", "design": {"dopant": "Ga", "codopant": "Ti", "share": 25}, "added_cations_1e14_per_cm2": {"Ga": 5.44, "Ti": 1.81}, "method": "Learned potentials made this structure. NEP89 quenched the two films, and PET-MAD relaxed them, and then, with every mass set to 25 u, melted the middle of the stack at 5000 K, held it at 3200 K for 4.5 ps, cooled it to 1400 K in 9 ps and then to 100 K, and relaxed it. r²SCAN at 500 eV (PAW, Γ point, dipole correction) then relaxed it for up to 12 steps, towards 0.12 eV/Å. Atoms tagged 0 stayed where the potentials put them, and those tagged 2 moved as one body. The undoped stacks' and crystalline oxides' values were calculated beforehand in the DFT code, with the same PAW files. A threshold shift is the vacuum step of a blank, which is the same stack with a layer of HfO₂, less this stack's.", "check_against_measurements": "This method missed its check: for six elements, differences between mean shifts were 0.32 V off, where 0.25 was allowed and predicting no change gives 0.44. That supports a large change's direction, and not its size. The other quantities are unchecked. No measured shift was compared for Ga. Measured with Ti alone, in other stacks: about +0.25 V for 1 nm of its oxide (Maeng et al., Applied Physics Letters 96, 082905, 2010).", "limits": "There is no silicon channel, gate metal or fixed charge, and the layer was put at the interface by hand. The potentials have no explicit long-range electrostatics. PET-MAD's energies favour large dipoles more than r²SCAN's do, so it probably exaggerates differences between layers. The slab's free faces can set its gap. The melt's height is fixed by an assumed volume for each oxide, which the added thickness mostly repeats.", "note": "This is one small glass. Its step scatters from glass to glass by 0.6 to 1.2 V, depending on the layer, so only the mean of many is a prediction. A state's shares are as the DFT code divides it among the atoms, and another division would give other shares.", "zero_of_the_shifts": "The blank only adds HfO₂ to HfO₂, which should shift nothing, yet its vacuum step lies 0.26 ± 0.05 V from that of the stack with no layer, for an unknown cause. So the zero of these shifts is unsure by about that much, and those from the blank were mostly more negative than the measured ones.", "threshold_shift_of_all_cells_V": {"mean": 0.077, "standard_error": 0.066, "cells": 128, "mean_from_the_stack_with_no_layer": 0.342}, "r2SCAN": {"vacuum_step_hafnia_less_silica_eV": -1.573, "slab_gap_eV": 3.326, "highest_filled_state_shares": {"O": 0.95, "Si": 0.0, "Hf": 0.01, "Ga": 0.04, "Ti": 0.0}, "lowest_empty_state_shares": {"O": 0.2, "Si": 0.0, "Hf": 0.04, "Ga": 0.02, "Ti": 0.74}, "threshold_shift_V": 0.777, "largest_force_left_eV_per_angstrom": 0.089, "dopants": {"Ga": {"effective_coordination_number": 3.9, "oxygen_bond_angstrom": 1.872, "share_of_its_oxygens_on_Si": 0.05, "share_of_its_oxygens_on_Hf": 0.67}, "Ti": {"effective_coordination_number": 4.03, "oxygen_bond_angstrom": 1.855, "share_of_its_oxygens_on_Si": 0.0, "share_of_its_oxygens_on_Hf": 0.44}}, "Si_O_Si_bridges": 47, "oxygens_on_one_Si": 2, "O_O_bonds": 0}, "structure_from_the_learned_potentials": {"cell_angstrom": [10.5, 10.5, 29.0], "elements": "O Si O O Si O O O Si O O O Si Si O O Si O O Si Si Si O O O O O O O Si Si O O Si O Si Si O Si O O O O O O O Si O O Si O Si O Si O Si O O O Si O O O Si O O Si Si O O O O O O Hf O O Hf O Hf O Hf O O Hf O O O O O O Hf O O Hf Hf O O Hf O Hf O O O O O O Hf Hf Hf O Hf O Hf Hf O Hf O O O O Hf O O O Hf Hf O O Hf O O O Hf O O Hf O O O Hf O O O O Ga O Ga O O O O O O Ga O Ti O O Ti Ga Ga O O Ga", "tags": "111010011110011110000000011011011100110100001000111110100110100100001011222122221211212122112121111122112111112221121122112212211222121112221221111111111111111111111", "positions_angstrom": [[0.193, 8.473, 12.55], [9.601, 9.606, 12.164], [5.997, 6.212, 9.228], [5.727, 4.44, 7.491], [4.233, 7.303, 12.062], [9.86, 3.636, 6.091], [4.069, 10.345, 7.83], [7.44, 8.008, 10.604], [0.74, 1.661, 11.96], [6.882, 3.928, 9.896], [4.295, 5.755, 12.536], [3.89, 1.062, 5.487], [5.192, 7.603, 6.275], [6.188, 1.39, 10.853], [0.973, 4.71, 10.144], [3.231, 5.715, 9.198], [1.649, 6.001, 9.406], [2.062, 2.992, 5.84], [9.553, 6.292, 6.249], [6.739, 4.906, 8.648], [4.602, 10.347, 6.284], [10.162, 10.208, 6.717], [0.714, 2.523, 8.027], [4.682, 3.587, 5.403], [3.867, 2.398, 7.746], [7.058, 7.873, 16.568], [2.268, 1.528, 12.405], [0.279, 1.008, 5.92], [9.006, 2.447, 9.318], [8.494, 8.666, 9.547], [3.622, 2.554, 6.126], [1.361, 7.274, 10.396], [4.989, 2.209, 11.619], [6.796, 8.902, 11.817], [6.201, 0.14, 6.452], [4.479, 6.776, 9.119], [1.234, 7.358, 12.024], [0.678, 1.418, 10.376], [4.22, 1.172, 8.772], [3.441, 0.826, 10.193], [7.399, 4.626, 5.515], [4.439, 8.884, 5.577], [8.222, 4.952, 7.962], [5.248, 6.187, 5.48], [5.772, 1.428, 9.271], [1.017, 6.368, 7.956], [5.783, 4.693, 5.898], [9.318, 7.638, 8.585], [0.612, 5.88, 12.444], [0.159, 4.583, 11.56], [5.598, 8.086, 12.568], [3.725, 1.172, 11.818], [0.419, 3.198, 12.355], [8.778, 4.847, 6.415], [6.25, 10.313, 11.243], [7.301, 9.563, 6.955], [8.658, 9.953, 6.176], [0.076, 2.024, 16.103], [2.723, 7.752, 12.588], [10.303, 7.266, 7.34], [7.593, 2.035, 11.37], [10.142, 0.188, 8.271], [4.367, 7.405, 7.645], [8.214, 3.246, 10.482], [7.586, 9.566, 8.557], [0.325, 8.695, 6.687], [10.347, 1.604, 9.038], [0.586, 2.57, 6.412], [9.075, 4.422, 11.187], [6.732, 8.081, 6.552], [9.447, 9.559, 10.531], [4.276, 7.656, 10.458], [8.728, 9.425, 21.583], [5.228, 6.702, 21.782], [1.729, 8.177, 23.168], [6.543, 7.96, 19.575], [3.47, 1.781, 23.591], [10.475, 0.34, 22.061], [5.222, 4.173, 21.585], [10.475, 5.589, 22.068], [1.452, 7.912, 18.385], [5.231, 8.176, 23.172], [3.449, 5.356, 19.964], [8.88, 0.231, 17.826], [6.976, 0.338, 22.069], [3.473, 8.167, 19.938], [6.974, 1.778, 23.597], [8.978, 8.087, 18.505], [10.478, 9.472, 23.535], [1.726, 6.702, 21.78], [8.413, 2.961, 17.602], [8.763, 3.953, 19.451], [1.725, 1.452, 21.776], [0.02, 2.744, 19.202], [8.722, 2.925, 23.172], [1.777, 9.521, 19.51], [3.464, 0.184, 19.858], [5.248, 0.392, 18.036], [7.002, 1.46, 18.025], [2.13, 3.078, 17.481], [1.723, 2.924, 23.169], [6.982, 9.472, 23.545], [5.0, 3.668, 14.797], [8.592, 3.129, 14.562], [3.478, 7.032, 23.591], [7.088, 0.052, 19.798], [3.52, 2.867, 19.557], [5.256, 4.013, 19.485], [3.32, 6.814, 18.517], [1.739, 4.021, 19.392], [10.475, 1.777, 23.593], [3.476, 5.589, 22.067], [8.727, 6.703, 21.781], [5.156, 9.348, 19.42], [3.462, 1.485, 17.972], [8.725, 1.455, 21.779], [0.029, 6.516, 17.756], [1.842, 5.5, 17.914], [3.48, 9.474, 23.543], [10.48, 7.03, 23.596], [6.912, 1.208, 15.914], [5.068, 0.744, 14.893], [5.234, 9.423, 21.587], [5.226, 1.451, 21.783], [8.78, 5.531, 18.167], [8.729, 8.176, 23.169], [6.976, 5.588, 22.07], [0.054, 5.259, 19.904], [8.103, 9.273, 12.758], [3.476, 0.338, 22.066], [6.966, 4.22, 23.546], [1.732, 9.423, 21.582], [10.195, 0.578, 12.6], [5.222, 2.926, 23.171], [6.95, 2.776, 19.64], [10.431, 10.308, 19.967], [7.108, 6.65, 18.29], [8.717, 4.175, 21.588], [6.98, 7.028, 23.597], [1.723, 4.173, 21.586], [8.776, 8.966, 16.48], [10.468, 4.22, 23.542], [3.471, 4.223, 23.543], [5.17, 5.619, 18.079], [3.598, 1.255, 16.007], [5.245, 7.862, 15.967], [4.536, 6.167, 15.551], [3.848, 4.986, 14.104], [4.316, 0.349, 13.074], [2.26, 4.274, 14.708], [1.636, 0.468, 18.058], [9.159, 10.227, 15.068], [5.333, 3.033, 17.594], [5.197, 9.374, 15.096], [8.655, 4.088, 16.089], [10.128, 7.623, 16.184], [5.451, 4.521, 16.305], [7.121, 5.117, 16.272], [4.492, 8.222, 17.643], [1.211, 3.567, 15.97], [8.714, 9.565, 19.627], [8.751, 1.453, 15.128], [10.38, 4.819, 16.334], [6.992, 5.28, 19.928], [10.484, 1.376, 17.879]]}, "structure_after_r2SCAN": {"cell_angstrom": [10.5, 10.5, 29.0], "elements": "O Si O O Si O O O Si O O O Si Si O O Si O O Si Si Si O O O O O O O Si Si O O Si O Si Si O Si O O O O O O O Si O O Si O Si O Si O Si O O O Si O O O Si O O Si Si O O O O O O Hf O O Hf O Hf O Hf O O Hf O O O O O O Hf O O Hf Hf O O Hf O Hf O O O O O O Hf Hf Hf O Hf O Hf Hf O Hf O O O O Hf O O O Hf Hf O O Hf O O O Hf O O Hf O O O Hf O O O O Ga O Ga O O O O O O Ga O Ti O O Ti Ga Ga O O Ga", "tags": "111010011110011110000000011011011100110100001000111110100110100100001011222122221211212122112121111122112111112221121122112212211222121112221221111111111111111111111", "positions_angstrom": [[0.269, 8.484, 12.531], [9.626, 9.573, 12.17], [5.994, 6.208, 9.23], [5.727, 4.44, 7.491], [4.272, 7.228, 12.017], [9.86, 3.636, 6.091], [4.069, 10.345, 7.83], [7.476, 7.95, 10.572], [0.751, 1.642, 11.948], [6.879, 3.923, 9.894], [4.381, 5.652, 12.386], [3.89, 1.062, 5.487], [5.192, 7.603, 6.275], [6.186, 1.332, 10.875], [0.955, 4.714, 10.121], [3.237, 5.707, 9.205], [1.654, 6.0, 9.399], [2.062, 2.992, 5.84], [9.553, 6.292, 6.249], [6.739, 4.906, 8.648], [4.602, 10.347, 6.284], [10.162, 10.208, 6.717], [0.714, 2.523, 8.027], [4.682, 3.587, 5.403], [3.867, 2.398, 7.746], [7.329, 7.549, 16.334], [2.263, 1.426, 12.427], [0.279, 1.008, 5.92], [9.001, 2.429, 9.338], [8.508, 8.668, 9.537], [3.622, 2.554, 6.126], [1.385, 7.267, 10.397], [4.981, 2.075, 11.707], [6.829, 8.824, 11.786], [6.201, 0.14, 6.452], [4.479, 6.776, 9.119], [1.269, 7.324, 12.022], [0.685, 1.396, 10.37], [4.22, 1.172, 8.772], [3.423, 0.81, 10.173], [7.399, 4.626, 5.515], [4.439, 8.884, 5.577], [8.222, 4.952, 7.962], [5.248, 6.187, 5.48], [5.758, 1.422, 9.301], [1.017, 6.368, 7.956], [5.783, 4.693, 5.898], [9.318, 7.638, 8.585], [0.59, 5.872, 12.431], [0.162, 4.571, 11.542], [5.655, 7.971, 12.523], [3.699, 1.038, 11.806], [0.498, 3.192, 12.32], [8.778, 4.847, 6.415], [6.303, 10.252, 11.228], [7.301, 9.563, 6.955], [8.658, 9.953, 6.176], [0.334, 1.685, 15.883], [2.772, 7.63, 12.599], [10.303, 7.266, 7.34], [7.567, 2.023, 11.382], [10.142, 0.188, 8.271], [4.367, 7.405, 7.645], [8.196, 3.228, 10.494], [7.586, 9.566, 8.557], [0.325, 8.695, 6.687], [10.347, 1.604, 9.038], [0.586, 2.57, 6.412], [9.074, 4.384, 11.212], [6.732, 8.081, 6.552], [9.455, 9.544, 10.539], [4.275, 7.68, 10.44], [9.004, 9.067, 21.36], [5.505, 6.344, 21.56], [2.005, 7.818, 22.945], [6.832, 7.639, 19.347], [3.746, 1.422, 23.369], [10.751, -0.018, 21.839], [5.498, 3.814, 21.363], [10.751, 5.23, 21.846], [1.725, 7.577, 18.174], [5.507, 7.817, 22.95], [3.724, 5.027, 19.741], [9.146, -0.09, 17.604], [7.252, -0.02, 21.846], [3.749, 7.839, 19.722], [7.25, 1.42, 23.374], [9.265, 7.763, 18.28], [10.755, 9.113, 23.312], [2.002, 6.343, 21.558], [8.675, 2.642, 17.382], [9.026, 3.62, 19.224], [2.001, 1.094, 21.553], [0.286, 2.408, 18.977], [8.999, 2.566, 22.95], [2.051, 9.18, 19.291], [3.727, -0.151, 19.64], [5.516, 0.088, 17.844], [7.269, 1.135, 17.78], [2.38, 2.741, 17.286], [1.999, 2.566, 22.947], [7.258, 9.113, 23.323], [5.261, 3.434, 14.551], [8.856, 2.815, 14.353], [3.754, 6.674, 23.369], [7.371, -0.288, 19.578], [3.8, 2.54, 19.339], [5.535, 3.682, 19.258], [3.601, 6.49, 18.301], [2.013, 3.696, 19.17], [10.751, 1.419, 23.37], [3.752, 5.23, 21.844], [9.004, 6.344, 21.558], [5.436, 9.017, 19.198], [3.72, 1.155, 17.778], [9.001, 1.097, 21.557], [0.314, 6.172, 17.537], [2.134, 5.169, 17.694], [3.757, 9.116, 23.321], [10.756, 6.671, 23.374], [7.164, 0.915, 15.672], [5.277, 0.486, 14.656], [5.51, 9.064, 21.364], [5.502, 1.093, 21.56], [9.052, 5.21, 17.954], [9.006, 7.817, 22.947], [7.252, 5.229, 21.848], [0.335, 4.926, 19.68], [8.124, 9.201, 12.74], [3.752, -0.02, 21.843], [7.242, 3.862, 23.324], [2.009, 9.065, 21.36], [10.164, 0.584, 12.59], [5.499, 2.568, 22.949], [7.216, 2.435, 19.416], [10.706, 9.971, 19.742], [7.371, 6.317, 18.067], [8.993, 3.816, 21.366], [7.256, 6.67, 23.375], [1.999, 3.815, 21.364], [9.065, 8.613, 16.263], [10.744, 3.862, 23.32], [3.748, 3.865, 23.321], [5.446, 5.306, 17.866], [3.865, 1.005, 15.812], [5.517, 7.588, 15.759], [4.788, 5.899, 15.369], [4.082, 4.764, 13.92], [4.278, 0.061, 12.947], [2.536, 3.987, 14.541], [1.904, 0.126, 17.83], [9.438, 9.9, 14.884], [5.617, 2.74, 17.362], [5.44, 9.142, 14.954], [8.924, 3.766, 15.874], [10.388, 7.254, 15.957], [5.717, 4.222, 16.085], [7.394, 4.798, 16.066], [4.785, 7.91, 17.443], [1.483, 3.22, 15.762], [8.987, 9.236, 19.402], [9.02, 1.133, 14.904], [10.655, 4.461, 16.151], [7.267, 4.945, 19.701], [10.752, 1.037, 17.656]]}, "run_times": ["melt and quench of 2 cells with the learned potential PET-MAD, 64 runs (165 atoms): 2,139 to 5,651 s each on 4 vCPUs (AMD EPYC, Intel Xeon).", "r²SCAN relaxation, 128 runs (165 atoms): 107 to 778 s each on 16 vCPUs (AMD EPYC, Intel Xeon).", "HSE06 single point, 4 runs (165 atoms): 545 to 797 s each on 16 vCPUs (AMD EPYC)."]}